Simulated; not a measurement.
{"formula": "Tl3Pr3HfS8", "space_group": "R-3m", "property": "orbital make-up of the electronic states", "method": {"name": "r²SCAN+rVV10, with Löwdin's projections of the states", "program": "our DFT code", "known_error": "In our tests on 61 crystals, our DFT code and VASP agreed within 0.05 eV on a centre and 1 point on a share nine times in ten, but another choice of orbitals often changes a share by 10 to 60% of itself, and typically moves a centre by 0.1 eV, or by 0.3 for an early metal's d and 0.7 for a metal's p."}, "notes": ["Our DFT code projects the states on free atoms' orbitals, made orthogonal by Löwdin's method, and our own script averages over energy, so counts and shares are approximate.", "A shell's centre is the mean energy of the middle 80% of its filled states, over all its element's atoms, and its marks are the means around their 10% and 90% points. Its count includes its share of the bonds, so a formally empty shell has one too.", "Energies are from the valence-band top, and states are counted down to −17 eV. A shell may have gaps between its marks, so its centre is a mean and needn't be a level. Weight in a distant band can pull a mark far out, and the centre too.", "The shares of the highest filled and the lowest empty state are means over any states that are degenerate with them. Those within 0.3 eV can differ, since a flatter band nearby can outweigh that state.", "The rest of the states lies in shells that aren't named, such as most elements' outer s, or in no orbital, as between the atoms. Most metals' empty p shells aren't projected on, so their neighbours' counts and shares take in part of that weight.", "The d shell of Pr is wide enough to take in part of the neighbours' states, so its weight in the filled states can be too high.", "These states are calculated without spin–orbit coupling, which would split Hf 5d and Tl 6p.", "The remaining notes are on the crystal's structure and ground state.", "Pr is calculated as trivalent, with its 4f electrons held in the core, so their moment and levels are left out. Its PAW file is pslibrary's, regenerated with an added f projector that was set by agreement with VASP.", "Without spin–orbit coupling, a narrow gap in r²SCAN+rVV10 of a compound of Sb, Te, Hg or Tl can be too wide as well as too narrow.", "The ground state's values with spin–orbit coupling are our DFT code's without it, plus the changes that VASP finds in r²SCAN, since our DFT code can't add it with our PAW files that hold 4f electrons in the core."], "structure": {"cell": {"a": 8.145, "c": 22.429}, "sites": [["Tl", "9d", 0.5, 0, 0.5], ["Pr", "9e", 0.5, 0, 0], ["Hf", "3a", 0, 0, 0], ["S", "6c", 0, 0, 0.2632], ["S", "18h", 0.1513, 0.8487, 0.0652]], "relaxed_in": "r²SCAN+rVV10", "starting_structure": "a calculated one from the Alexandria database"}, "values": {"filled_shells": {"Tl 6s": {"electrons_per_atom": 1.9, "centre_eV": -4.34, "lower_mark_eV": -5.8, "upper_mark_eV": -1.1}, "Tl 6p": {"electrons_per_atom": 0.9, "centre_eV": null, "lower_mark_eV": null, "upper_mark_eV": -1.8}, "Pr 5d": {"electrons_per_atom": 1.8, "centre_eV": null, "lower_mark_eV": null, "upper_mark_eV": -1.6}, "Hf 5d": {"electrons_per_atom": 2.5, "centre_eV": null, "lower_mark_eV": null, "upper_mark_eV": -1.9}, "S 3p": {"electrons_per_atom": 4.7, "centre_eV": -2.45, "lower_mark_eV": -4.0, "upper_mark_eV": -1.2}}, "shares_within_0.3_eV_of_the_valence_band_top_percent": {"S 3p": 74, "Tl 6s": 21, "Pr 5d": 2, "Tl 6p": 1, "the rest": 2}, "shares_within_0.3_eV_of_the_conduction_band_bottom_percent": {"Pr 5d": 55, "Hf 5d": 23, "S 3p": 10, "Tl 6p": 5, "the rest": 7}, "shares_of_the_highest_filled_state_percent": {"S 3p": 76, "Tl 6s": 22, "the rest": 2}, "shares_of_the_lowest_empty_state_percent": {"Pr 5d": 55, "Hf 5d": 24, "Tl 6p": 8, "S 3p": 5, "the rest": 8}}, "ground_state": {"method": "r²SCAN+rVV10", "program": "our DFT code", "energy_above_hull_meV_per_atom": 54, "magnetic_order_without_4f_moments": "none"}, "notes_on_the_results": {"notes": ["Part of Tl 6p lies far down, among the s bands, which pull its lower mark down to −12.3 eV, and can pull its centre too, which comes out at −4.69 eV, so neither is given as a value.", "Part of Pr 5d lies far down, among the s bands, which pull its lower mark down to −11.5 eV, and can pull its centre too, which comes out at −3.63 eV, so neither is given as a value.", "Part of Hf 5d lies far down, among the s bands, which pull its lower mark down to −11.3 eV, and can pull its centre too, which comes out at −3.79 eV, so neither is given as a value."]}, "run_times": {"this_property": ["Our DFT code, r²SCAN+rVV10 single point with density of states (15 atoms, 4×4×4 k-mesh, 9×9×9 k-mesh for the density of states): 48 s on 16 vCPUs (Intel Xeon)."]}}